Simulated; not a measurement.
{"formula": "Rb2CaMnBr6", "space_group": "R-3", "property": "refractive index and optical absorption", "method": {"name": "r²SCAN+U+rVV10 by independent particles, moved to HSE06's gap, without excitons, local fields, phonons or spin–orbit coupling", "program": "dft", "known_error": "We have no test on magnets, and in our tests on 54 other crystals with direct gaps over 1.2 eV, it missed the refractive index measured below the gap by 3% on average."}, "notes": ["In a magnet one shift for all transitions is crude, and those within an ion's own shell, which colour many such crystals, are missing.", "The onsets share the error of HSE06's gap. We have no test on such salts of divalent manganese, and in our tests on ten ionic halides without moments, to which it gave 4 to 6 eV, HSE06 was 1.1 to 2.6 eV narrower than the measured band gap.", "The remaining notes are on the crystal's structure and ground state.", "In our tests on five chlorides and bromides, the gap in r²SCAN with a U was up to 1.5 eV too narrow.", "r²SCAN+U+rVV10 can choose the wrong magnetic order, or give one to a crystal that really has none."], "values": {"refractive_index_at_long_wavelengths": 1.77, "electronic_permittivity": 3.14, "refractive_index_at_589_nm": 1.81, "refractive_index_at_589_nm_by_polarisation": {"across c": 1.81, "along c": 1.8}, "birefringence_at_long_wavelengths": 0.01, "birefringence_at_589_nm": 0.01, "abbe_number": 33, "onset_of_direct_absorption_at_1_per_μm_eV": 5.28, "onset_above_band_gap_eV": 0.06, "onset_of_direct_absorption_at_10_per_μm_eV": 5.74, "direct_absorption_at_589_nm_per_μm": 0, "efficiency_of_an_ideal_solar_cell_0.5_μm_thick_by_direct_absorption_percent": 0.0}, "structure": {"cell": {"a": 7.773, "c": 18.52}, "sites": [["Rb", "6c", 0, 0, 0.252], ["Ca", "3a", 0, 0, 0], ["Mn", "3b", 0, 0, 0.5], ["Br", "18f", 0.0118, 0.4481, 0.2482]], "relaxed_in": "r²SCAN+U+rVV10 (U = 1.7 eV on Mn)", "starting_structure": "a calculated one from the Alexandria database"}, "ground_state": {"method": "r²SCAN+U+rVV10", "program": "dft", "energy_above_hull_meV_per_atom": 21, "magnetic_order": "antiferromagnetic"}, "notes_on_the_results": {"notes": ["Every transition is moved up by 0.72 eV, which makes the least direct gap 5.22 eV, as in HSE06. That is also its band gap.", "The transition across r²SCAN+U+rVV10's least direct gap is forbidden or nearly so: its Kane energy 2|p|²/m is under 0.01 eV. The first transition at that point whose mean Kane energy is 1 eV or more lies 0.51 eV higher.", "The polarisations' onsets lie close together: their spread, from where one reaches 1 per μm to where all do, is 0.02 eV.", "Up to 12 eV, the mean ε₂, smoothed by 0.1 eV, has peaks of 2.7 at 6.6 eV, 5.0 at 7.9 eV and 4.5 at 9.1 eV.", "The remaining notes are on the crystal's structure and ground state.", "The spins lie 7.6 Å or more apart and hardly couple, so they would be paramagnetic at all but the lowest temperatures."]}, "run_times": {"this_property": ["HSE06 single point with band energies (20 atoms, 16 k-points, bands at 3 k-points, spin-polarised): 1.7 min on 16 vCPUs (Intel Xeon).", "r²SCAN+U+rVV10 single point with independent-particle optics (20 atoms, 64 k-points, 217 bands, k·p interpolation between the k-points, spin-polarised): 1.8 min on 16 vCPUs (Intel Xeon).", "r²SCAN+U+rVV10 single point with independent-particle optics (20 atoms, 64 k-points, 1 k-point for the optics, 81 empty bands, spin-polarised): 61 s on 16 vCPUs (Intel Xeon).", "Together these used 72 vCPU-minutes."]}}